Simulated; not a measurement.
{"formula": "Mn2Pd2Au", "space_group": "C2/m", "property": "plasma frequency and Fermi velocity", "method": {"name": "r²SCAN", "program": "The DFT code and BoltzTraP2 26.3.1", "known_error": "In our tests on 28 metals, its plasma frequencies missed the measured ones by 13% in the median and were mostly too high, most of all in the magnets Fe and FeSn, at 1.7 and 2.6 times the measured."}, "notes": ["BoltzTraP2 interpolated the bands from 1063 irreducible k-points. The sums over the Fermi surface are at 300 K, without spin–orbit coupling. The plasma frequency is Drude's, unscreened. All electrons are taken to have one mean free path λ, which isn't calculated. Correlations that make electrons heavier are left out.", "These are the figures of the magnetic order that is given, and can change much with that order.", "The remaining notes are on the crystal's structure and ground state.", "r²SCAN can give a metal moments that are too large, or that the real one lacks, and can choose the wrong order.", "r²SCAN's large moments on Mn made several metals' volumes over 5% too large in our tests."], "values": {"plasma_frequency_eV": 4.12, "rms_fermi_velocity_1e5_m_per_s": 5.67, "resistivity_times_mean_free_path_1e-16_ohm_m2": 17.4, "lowest_plasma_frequency_eV": 3.23, "highest_plasma_frequency_eV": 5.1, "resistivity_times_mean_free_path_along_best_axis_1e-16_ohm_m2": 11.7, "resistivity_times_mean_free_path_along_worst_axis_1e-16_ohm_m2": 28.0}, "structure": {"cell": {"a": 8.713, "b": 3.91, "c": 6.124, "beta": 132.63}, "sites": [["Mn", "4i", 0.4095, 0, 0.2108], ["Pd", "4i", 0.2005, 0, 0.612], ["Au", "2a", 0, 0, 0]], "relaxed_in": "r²SCAN", "starting_structure": "a calculated one from the Alexandria database"}, "ground_state": {"method": "r²SCAN", "program": "dft", "energy_above_hull_meV_per_atom": 50, "magnetic_order": "antiferromagnetic"}, "notes_on_the_results": {"notes": ["The plasma frequency is 5.10 eV at 8° from the normal to the ab plane, 3.81 along b and 3.23 at 8° from a, with a root mean square of 4.12. On their own k-mesh, these sums have 0.31 states per eV and atom at the Fermi level.", "The resistivity times λ is 11.7 × 10⁻¹⁶ Ω m² at 10° from the normal to the ab plane, 19.5 along b and 28.0 at 10° from a, with a harmonic mean of 17.4."]}, "run_times": {"this_property": ["r²SCAN single point with band energies, 6 runs (10 atoms, 648 k-points, spin-polarised): from 30 s (bands at 320 k-points) to 41 s (bands at 390 k-points) on 16 vCPUs, summing to 3.7 min.", "BoltzTraP2, band interpolation and Boltzmann transport, 3 runs (10 atoms, 8 bands): from 7 s (390 irreducible k-points) to 9 s (1,063 irreducible k-points) on 4 vCPUs (AMD EPYC), summing to 24 s.", "Together these used 61 vCPU-minutes."]}}